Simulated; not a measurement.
{"formula": "Cd2SnGeP4", "space_group": "I-4", "property": "point defect", "of": {"defect": "Sn vacancy"}, "method": {"name": "HSE06 supercell at one k-point, with the atoms held where r²SCAN left them after a search in PBEsol, and corrected for its size", "program": "VASP 6.6.1, with our DFT code for the band gap and the permittivities, and pydefect 0.10.1 for the correction", "known_error": "This sort of defect wasn't checked systematically, but donors' levels deeper than 0.1 eV were 0.3 eV from measured ones on average, and anion vacancies' 0.5 eV."}, "notes": ["At a charge of −2 or above, the vacancy's holes can bond the anions around it in many ways. So further starting structures brought those anions together, or moved one towards the empty site. The most promising new structures, if any, were also relaxed in r²SCAN, and count where it finds them clearly lower. A still lower one isn't ruled out."], "caution": "Some of these results are doubtful; see the notes after them.", "values": {"host_band_gap_eV": 1.4, "stable_charges": [2, 0], "further_charges_may_be_stable": true, "transition_levels": [{"charges": "+2/0", "above_valence_band_eV": 0.46, "below_conduction_band_eV": 0.94}]}, "structure": {"cell": {"a": 5.845, "c": 11.227}, "sites": [["Cd", "2a", 0, 0, 0], ["Cd", "2c", 0, 0.5, 0.25], ["Sn", "2b", 0, 0, 0.5], ["Ge", "2d", 0, 0.5, 0.75], ["P", "8g", 0.2293, 0.2649, 0.6309]], "relaxed_in": "r²SCAN", "starting_structure": "a calculated one from the Open Quantum Materials Database"}, "ground_state": {"method": "r²SCAN", "program": "our DFT code", "energy_above_hull_meV_per_atom": 4, "magnetic_order": "none"}, "notes_on_the_results": {"notes": ["Charges from +2 to −4 were calculated, in a supercell of 48 atoms whose images lie 10.8 Å apart. There, at one mean-value k-point, away from Γ, VASP relaxed 43 defect structures with PBEsol, and then, with r²SCAN, the best at each charge that the defect held. A relaxation stops, often at its first step in the second functional, once it is predicted to gain under 4 meV more in the first or 8 meV in the second, and that gain is counted. One that runs out of steps may have up to 50 meV left. The size correction (after Kumagai and Oba) uses a static permittivity of 13.4.", "VASP then ran HSE06 on five of the defect's structures and on the perfect cell, with the atoms held. Those are the states that were stable in r²SCAN or might become so, and the hybrid hasn't tested any other charge. The valence-band top is the perfect cell's highest level, moved by r²SCAN's step from its k-point to the true top, and the gap of 1.4 eV is HSE06's by our DFT code. These values leave out spin–orbit coupling, which hardly changes the ground state's gap.", "As the Fermi level rises through the gap, the defect's charge goes from +2 to 0. (+2/0) lies 0.46 eV above the valence-band top and 0.94 eV below the conduction-band bottom. It takes more than one electron at once, but there the charge +1 lies 0.03 eV higher, so near that a negative U isn't shown. No negative state was found to be stable in the gap (though the crossing (0/−1) lies only 0.36 eV inside the conduction band).", "Counting from the valence-band top, the study from r²SCAN's energies, in the same gap, has (+2/0) at 0.40 eV.", "At a charge of 0, one P atom nearby moves 2.5 Å, into the empty site, and then has 3 P at 2.22 to 2.27 Å. At a charge of +2, one P atom nearby moves 2.5 Å, into the empty site, and then has 3 P at 2.22 to 2.26 Å.", "At a charge of 0 and +2 it has in effect become P on Sn's site beside a vacancy of P. No barrier to that change was calculated, so a plain vacancy may persist, with other levels. Only the nearest neighbours are listed, so longer bonds may be left out.", "The remaining notes are on the crystal's structure and ground state.", "At its size, the gap in r²SCAN is typically 20 to 40% too narrow, by our tests, and can be under half the real one."]}, "run_times": {"this_property": ["Our DFT code, r²SCAN single point (8 atoms, 4×4×4 k-mesh): 6 s on 4 vCPUs (Intel Xeon 6975P-C).", "Our DFT code, HSE06 single point with band energies (8 atoms, 75 k-points, bands at 3 k-points): 63 s on 16 vCPUs (AMD EPYC).", "Our DFT code, r²SCAN single point with band energies (8 atoms, 5×5×5 k-mesh, bands at 4 k-points): 11 s on 4 vCPUs (AMD EPYC).", "Our DFT code, r²SCAN DFPT Γ-point phonons, permittivity and Born charges with their ground state (8 atoms, 128 k-points, further k-points of its own for the field's response): 97 s on 16 vCPUs (AMD EPYC).", "pydefect, finite-size charge corrections, 45 runs: 2 to 3 s each on 4 vCPUs, summing to 1.7 min.", "Its runs, timed or not, include those on the perfect crystal, and the semilocal search for the defect's structures."]}}